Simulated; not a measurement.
{"formula": "Mg14ZrCu", "space_group": "P-6m2", "property": "Bader charges", "method": {"name": "r²SCAN, with Bader's analysis of an all-electron density by linearised augmented plane waves (LAPW), on the structure that was relaxed by PAW", "program": "The DFT code, after a first analysis in the DFT code", "known_error": "LAPW is used since a first analysis by PAW showed a very flat density between the atoms. There a small change of the density can create, remove or multiply the electrons outside the atoms, and the DFT code warns that even a small error or strain can change an atom's charge by over 1 e. We give no figure for LAPW's own error, and these values are for one functional, one volume and one k-mesh, and for its default basis. A larger basis can still change or remove a faint maximum."}, "notes": ["Sites are numbered by element in the order of the structure's list, and are given only where an element's atoms differ by 0.05 e or more.", "A Bader charge is not an oxidation state: in a salt it's usually smaller, and in an alloy it also counts how the atoms share the space.", "Our own script averages the atoms' charges, and gives any maximum of the density on a bond between two like atoms of a non-metal or metalloid to those atoms.", "Electrons between the atoms, as in an electride, count as an atom's unless the density has a maximum there."], "values": {"mean_charges_e": {"Mg": 0.6, "Zr": -5.91, "Cu": -2.34}, "charges_of_unlike_sites_e": {"Mg1": 0.05, "Mg2": 0.86, "Mg3": 0.06, "Mg4": 0.93}, "mean_basin_volumes_Å3": {"Mg": 16.0, "Zr": 80.3, "Cu": 39.0}, "electrons_outside_the_atoms_per_formula_unit": 0.16}, "structure": {"cell": {"a": 6.309, "c": 9.993}, "sites": [["Mg", "2g", 0, 0, 0.2392], ["Mg", "3j", 0.8275, 0.1725, 0], ["Mg", "3k", 0.8362, 0.1638, 0.5], ["Mg", "6n", 0.4935, 0.5065, 0.2585], ["Zr", "1c", "1/3", "2/3", 0], ["Cu", "1d", "1/3", "2/3", 0.5]], "relaxed_in": "r²SCAN", "starting_structure": "a calculated one from the Alexandria database"}, "ground_state": {"method": "r²SCAN", "program": "dft", "energy_above_hull_meV_per_atom": 62, "magnetic_order": "none"}, "notes_on_the_results": {"notes": ["The density has maxima away from the nuclei, whose 0.16 electrons per formula unit belong to no atom.", "The cell's one such maximum is faint: on the way to a nearby nucleus the density falls by only 0.046%. The charges of a formula unit's atoms add up to the electrons outside the atoms, and so depend on it too.", "A run by PAW on the same build, with a cutoff of 700 eV, has 0.16 electrons per formula unit outside the atoms, and the same charges within 0.05 e."]}, "run_times": {"this_property": ["r²SCAN single point with Bader charges (16 atoms, 847 k-points): 40 s on 16 vCPUs (AMD EPYC).", "r²SCAN all-electron LAPW single point with Bader charges (16 atoms, 847 k-points): 3.3 min on 4 vCPUs (Intel Xeon).", "r²SCAN single point with Bader charges (16 atoms, 847 k-points, 700 eV cutoff): 82 s on 4 vCPUs (Intel Xeon).", "Together these used 29 vCPU-minutes."]}}